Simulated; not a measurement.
{"formula": "BaFe2Se3", "space_group": "Pnma", "property": "sound speeds, the Debye temperature, and rough estimates of the thermal conductivity", "method": {"name": "Christoffel's equation for sound, starting from the crystal as relaxed in MS2", "program": "VASP 6.6.1", "run_in": "MS2", "by_quantity": ["Debye temperature, longitudinal speed of sound, transverse speed of sound: MS2, from the elastic constants"], "in_general": "The elastic constants, from strained cells in the ground state's own method, give the speeds and the Debye temperature. Cahill's model gives the conductivity of a glass, and Slack's formula a rough one for the crystal, with no scattering calculated and the anharmonicity guessed from Poisson's ratio. In our test on 51 measured crystals, with r²SCAN's elastic constants, Slack's was typically off by a factor of 2.6, either way. The ground state's own program gives the stresses. Our own scripts fit the elastic constants to them, and apply the published formulas."}, "structure": {"cell": {"a": 12.078, "b": 5.313, "c": 9.319}, "sites": [["Ba", "4c", 0.1848, 0.25, 0.0294], ["Fe", "8d", 0.0096, 0.0009, 0.3455], ["Se", "4c", 0.1169, 0.25, 0.514], ["Se", "4c", 0.3473, 0.25, 0.7395], ["Se", "4c", 0.4088, 0.25, 0.3247]], "relaxed_in": "MS2", "starting_structure": "a measured one from the Crystallography Open Database"}, "values": {"longitudinal_sound_speed_of_a_polycrystal_in_km/s": 3.26, "shear_sound_speed_of_a_polycrystal_in_km/s": 1.82, "Debye_mean_of_the_sound_speeds_in_km/s": 2.0, "highest_sound_speed_in_any_direction_in_km/s": 4.07, "lowest_sound_speed_in_any_direction_in_km/s": 1.58, "acoustic_impedance_of_a_polycrystal_in_MRayl": 17.6, "Debye_temperature_from_the_elastic_constants_in_K": 204, "least_lattice_thermal_conductivity_at_300_K_by_Cahill's_model_in_W/(m_K)": 0.44, "lattice_thermal_conductivity_at_300_K_by_Slack's_formula_in_W/(m_K)": 1.0}, "notes_on_the_results": {"notes": ["Sound, from the elastic constants by VASP's MS2: in a polycrystal 3.26 km/s lengthwise and 1.82 in shear, from a bulk modulus of 33.5 GPa, a shear modulus of 17.8 GPa and a density of 5.40 g/cm³. Its acoustic impedance is 17.6 MRayl.", "The three waves' speeds in km/s are 2.69, 1.86 and 1.63 along a; 4.07, 2.03 and 1.63 along b; 3.18, 2.03 and 1.86 along c. Over all directions they range from 1.58 to 4.07.", "Debye temperature: 204 K, from a mean speed of 2.00 km/s, which is over the single crystal's directions and weights the slowest waves most.", "Cahill's model gives 0.44 W/(m K) at 300 K for the conductivity that its lattice would have as a glass, which is roughly the least that it could have.", "Slack's formula gives 0.96 W/(m K) at 300 K, for 24 atoms in the primitive cell and a Grüneisen parameter of 1.62, which is only guessed from Poisson's ratio, 0.27. No scattering of phonons was calculated."]}, "run_times": {"this_calculation": ["The learned potential PET-OMat, finite-difference Hessian to precondition DFT's relaxation, 7 runs (24 atoms): 11 to 14 s each on 4 vCPUs (AMD EPYC), summing to 87 s.", "VASP, MS2 relaxation in a fixed cell for the elastic constants, 7 runs (24 atoms, 36 k-points, spin-polarised): from 52 min (5 steps) to 4.8 h (11 steps) on 32 vCPUs, summing to 18 h.", "Together these used 574 vCPU-hours."]}}